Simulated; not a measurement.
{"formula": "PrYbSe3", "space_group": "Cmcm", "property": "optical response and colour of a metal", "method": {"name": "r²SCAN+rVV10", "program": "our DFT code", "known_error": "In our tests on 21 metals, its reflectance near 633 nm missed the measured one by 4 percentage points in the median, but by 19 to 28 in copper, TiN and AuAl₂, and in an earlier test by 38 in VN."}, "notes": ["The spectrum is that of independent particles, without local fields or spin–orbit coupling. The free electrons' damping isn't calculated, but taken as 0.1 eV. The transitions between bands are smeared by 0.1 eV, and their lifetimes, which would smooth peaks and dips, are left out.", "A reflectance is a flat surface's at normal incidence, and the colour is that of its mirror reflection in daylight. They and ε are means over polarisations. The film is free-standing and has that mean ε, and the sunlight is AM1.5G. The sphere is far smaller than the wavelength, and a value for a range is a mean over photon energy.", "The remaining notes are on the crystal's structure and ground state.", "One compound that might be among its lowest competing phases, Pr₄Yb₁₁Se₂₂ (structure by analogy, space group C2/m, with 37 atoms in its primitive cell), went uncalculated, so the energy above the hull may be too low.", "Pr is calculated as trivalent, with its 4f electrons held in the core, so their moment and levels are left out. Its PAW file is pslibrary's, regenerated with an added f projector that was set by agreement with VASP.", "r²SCAN binds trivalent Yb too weakly, by about 0.6 eV for each Yb atom beyond its usual error, and divalent YbCl₂ by 0.4, in our tests against measurement. It also puts Yb's filled 4f levels too high, which narrows the gap of a compound of divalent Yb or closes it.", "The ground state's values with spin–orbit coupling are our DFT code's without it, plus the changes that VASP finds in r²SCAN, since our DFT code can't add it with our PAW files that hold 4f electrons in the core.", "r²SCAN+rVV10 can give a metal moments that are too large, or that the real one lacks, and can choose the wrong order."], "caution": "Some of these results are doubtful; see the notes after them.", "values": {"unscreened_plasma_energy_of_free_electrons_eV": null, "polarisation_of_plasmon_and_onset": "none, as they are those of the mean ε", "lowest_plasmon_eV": null, "interband_onset_eV": null, "reflectance_percent": {"450 nm": 24, "550 nm": 23, "633 nm": 22, "650 nm": 22}, "permittivity_at_633_nm": {"ε1": 7.5, "ε2": 1.6}, "interband_ε2": {"0.5 eV": 22, "0.75 eV": 8.1, "1 eV": 3.0, "1.25 eV": 3.4, "1.5 eV": 2.0, "2 eV": 1.8, "3 eV": 2.2, "5 eV": 11}, "colour_CIELAB": {"L*": 55, "a*": -1, "b*": -1, "C*": 1}, "sunlight_absorbed_by_an_opaque_piece_percent": 76, "daylight_through_a_10_nm_film_percent": 72, "width_of_hyperbolic_range_eV": 0.0, "absorption_of_a_small_sphere_in_water_um2_per_um3": {"400 to 700 nm": 4.2, "700 to 1350 nm": 4.4}, "mean_interband_ε2_from_800_to_2500_nm": 5.8}, "structure": {"cell": {"a": 4.052, "b": 13.069, "c": 9.968}, "sites": [["Pr", "4c", 0, 0.2522, 0.25], ["Yb", "4a", 0, 0, 0], ["Se", "4c", 0, 0.9153, 0.25], ["Se", "8f", 0, 0.3553, 0.5643]], "relaxed_in": "r²SCAN+rVV10", "starting_structure": "a measured one from the Crystallography Open Database"}, "ground_state": {"method": "r²SCAN+rVV10", "program": "our DFT code", "energy_above_hull_meV_per_atom": 31, "magnetic_order_without_the_4f_moments_of_Pr": "antiferromagnetic"}, "notes_on_the_results": {"notes": ["In this method it is a semimetal, whose few free carriers depend on how the Fermi level is smeared. Their plasma energy comes out about 0.6 eV (0.8 along a, 0.6 along b and 0.4 along c), which is too rough to count as a value, and the plasmon gets none either.", "Up to 8 eV, the mean ε₂ of the transitions between bands has local peaks of 34 at 0.4 eV and 11 at 5.2 eV. It is already over 1 at 0.3 eV, the lowest energy that is looked at, so no onset is given.", "Between 0.5 and 5 eV, a small sphere of it in water absorbs with its most prominent peak at 0.91 eV, where its cross-section for each volume is 9.6 μm² per μm³ and ε is −0.98 + 4.7i for the polarisation that absorbs most. By 5 eV that cross-section has risen further, to 30. The sphere's plasmon needs ε₁ near −3.5 and a small ε₂.", "From 0.43 eV to 0.95 eV, ε₁ is negative for one polarisation and positive for another, and that is the widest of several such stretches. But to count as hyperbolic it has to be larger in size than ε₂ in both, and no such range is 0.05 eV wide. Within that stretch it comes nearest at 0.67 eV, where ε is −2.2 + 6.8i along a, −0.46 + 16i along b and 3.1 + 9.0i along c.", "These are the figures of the magnetic order that is given, and can change much with that order. The plasma energy and colour can be far off if the moments are false. Correlation, which makes the electrons of a narrow f band heavier, is left out, so the real plasma energies are probably lower. The 4f electrons of Pr are held in the core, so every transition from or to them is missing. r²SCAN+rVV10 misplaces the f levels of Yb, so the transitions from or to them are unreliable.", "The remaining notes are on the crystal's structure and ground state.", "With an open 4f shell on Yb, the crystal may really have a gap: in our tests r²SCAN left none in NaYbS₂, to which HSE06 gave 2.2 eV.", "Spin–orbit coupling takes the ground state's density of states at the Fermi level from 0.30 to 0.45 per eV per atom."]}, "run_times": {"this_property": ["Our DFT code, r²SCAN+rVV10 single point with independent-particle optics (20 atoms, 200 k-points, 185 empty bands, spin-polarised): 5.3 h on 16 vCPUs (AMD EPYC)."]}}